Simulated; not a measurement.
{"formula": "Co2ZnGa", "space_group": "P4/mmm", "property": "magnetic moments under pressure", "method": {"name": "r²SCAN, from cells of slightly less and more volume with the shape and atoms relaxed, at 0 K", "program": "dft", "known_error": "In our tests of r²SCAN on three strongly magnetic metals, the net moment's fall with pressure was within 12% of the measured one in two of them, but three times too small in YFe₂, and in 29 crystals whose d ln m/d ln V was 1 or more, another meta-GGA found no magnetic order in half, and typically differed by a factor of two in the rest."}, "notes": ["The remaining notes are on the crystal's structure and ground state.", "r²SCAN puts the magnetic metals Cr, Fe and Co too low in energy beside many of their compounds, so one that has been made can seem unstable, most of all where that element is among its competing phases.", "r²SCAN can give a metal moments that are too large, or that the real one lacks, and can choose the wrong order."], "caution": "Some of these results are doubtful; see the notes after them.", "values": {"log_moment_slope_with_log_volume": 3.14, "hydrostatic_bulk_modulus_GPa": 138}, "structure": {"cell": {"a": 2.896, "c": 5.623}, "sites": [["Co", "2g", 0, 0, 0.2548], ["Zn", "1c", 0.5, 0.5, 0], ["Ga", "1d", 0.5, 0.5, 0.5]], "relaxed_in": "r²SCAN", "starting_structure": "a calculated one from the Open Quantum Materials Database"}, "ground_state": {"method": "r²SCAN", "program": "dft", "energy_above_hull_meV_per_atom": 62, "magnetic_order": "antiferromagnetic"}, "notes_on_the_results": {"notes": ["With 2% less and more volume (steps of 0.02 in ln V), and the shape and atoms relaxed, in the same magnetic order, the pressure changes by +2.98 and −2.55 GPa, which is a bulk modulus of 138 GPa. Each 1% of volume changes a by 0.33% and c by 0.33%.", "The integral of the spin density's size, which is 0.64 μB per atom, changes by −6.29% when squeezed and by +6.28% when stretched, so d ln m/d ln V is 3.14.", "Its elastic constants didn't settle whether the structure is mechanically stable, and these results are for it with its symmetry kept.", "The remaining notes are on the crystal's structure and ground state.", "Another structure of this formula, one from the Materials Project in space group I4/mmm, lies 13 meV per atom below the crystal.", "In its magnetic order, a distortion strains the crystal by up to 3.0%, which is averaged out in the structure that is given."]}, "run_times": {"this_property": ["r²SCAN relaxation in a fixed cell, 8 runs (8 atoms, 980 k-points, spin-polarised): from 6 s (1 step) to 24 s (3 steps) on 16 vCPUs, summing to 2.0 min."]}}